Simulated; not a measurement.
{"material": "amorphous Sn₇₇W₁₄Ge₉ oxide", "family": "amorphous oxide semiconductors", "design": {"base": "Sn", "second": "Ge", "second_percent": 9, "third": "W", "third_percent": 14, "fourth": null, "fourth_percent": 0}, "nominal_atomic_percent": {"Ge": 2.87, "O": 68.15, "Sn": 24.52, "W": 4.46}, "method": "One cell of this glass, which learned potentials quenched from the melt and DFT then relaxed. One cell's values scatter about the glass's. Springs kept the hot anions from pairing. So fast a quench leaves more disorder than a real glass has, and the composition may really crystallise or unmix. VASP then calculated the cells in r²SCAN+rVV10 at one k-point, without spin. A cell counts as relaxed if no force is over 0.15 eV/Å. A learned potential proposes how the ions follow a strain or a field, and directions in which it slides are pinned. That can leave one cell's modulus a fifth too high. The moduli are Voigt's averages, an upper bound. Neighbours are counted within 1.32 times the cation's usual distance to its three nearest anions, and their means are over the cations. The mean bond length averages each kind of bond's median. The formation energy is from the elements' crystals and molecules, whose runs had their own cutoff and k-meshes, with no correction. The electrons' responses are plain r²SCAN's. The spectrum is of independent electrons on a finer mesh, with the empty bands raised by HSE06's shift. Tauc's line is fitted where α is 30,000 to 200,000 per cm, and no gap is given where it ends well below the cells' lowest transitions. The index is at 633 nm, from ε∞ in a finite field, with that spectrum's dispersion.", "check_against_measurements": {"summary": "Against measurements on dense films and bulk glasses of oxides and oxynitrides, this method's mean error, and its root-mean-square error in a change, were: density 1% low and 5% (45 cases); Young's modulus 18% low and 21% (29 cases); index 1% high and 3% (34 cases); dielectric constant κ 3% low and 37% (76 cases); Tauc gap 13% low and 23% (31 cases, and 1 with no value). Over amorphous materials of all sorts, they were 1% high and 2% for 50 bond lengths, and 1% high and 13% for 53 coordination numbers. No formation energy or thermal conductivity was compared.", "properties": {"density": {"bar": "met", "least_change_taken_as_resolved": "12%"}, "Young's modulus": {"bar": "missed, with an error in a change of 21% (23% among films), against a bar of 11% and 64% for predicting no change", "least_change_taken_as_resolved": "26%"}, "refractive index": {"bar": "missed, with an error in a change of 4.1% among films, against a bar of 3.5% and 19% for predicting no change", "least_change_taken_as_resolved": "7%"}, "dielectric constant κ": {"bar": "missed, with an error in a change of 37% (45% among films), against a bar of 15% and 90% for predicting no change", "least_change_taken_as_resolved": "57%"}, "mean bond length": {"bar": "missed, with an error in a change of 2.7% among films, against a bar of 2% and 22% for predicting no change", "least_change_taken_as_resolved": "4%"}, "mean coordination number": {"bar": "missed, with an error in a change of 13% (15% among films), against a bar of 10% and 69% for predicting no change", "least_change_taken_as_resolved": "17%"}}}, "atoms_in_the_cell": {"Ge": 3, "O": 69, "Sn": 24, "W": 5}, "density_g_per_cm3": 6.391, "youngs_modulus_gpa": 106.578, "mean_coordination": 5.656, "mean_bond_length_angstrom": 2.007, "formation_energy_ev_per_atom": -1.808, "bulk_modulus_gpa": 77.594, "shear_modulus_gpa": 41.924, "failures": [], "structure_from_the_learned_potential": {"cubic_cell_side_angstrom": 11.147, "positions_angstrom": {"Ge": [[6.798, 3.114, 6.879], [3.377, 0.967, 3.697], [3.809, 3.527, 2.205]], "O": [[0.362, 4.457, 4.131], [4.45, 0.205, 4.832], [8.169, 6.894, 4.217], [5.198, 8.459, 8.886], [4.064, 3.036, 9.574], [8.55, 0.4, 9.63], [4.307, 4.608, 7.33], [2.247, 8.451, 9.839], [9.121, 0.364, 4.306], [4.768, 6.533, 10.654], [1.059, 6.973, 0.723], [9.619, 3.963, 9.237], [11.008, 4.311, 0.68], [4.941, 3.97, 0.944], [6.441, 8.08, 6.407], [9.026, 9.088, 3.44], [9.685, 4.983, 6.342], [7.639, 6.428, 7.562], [2.424, 2.251, 4.501], [10.315, 1.307, 11.13], [0.413, 6.762, 5.927], [8.427, 2.851, 1.608], [2.452, 5.209, 5.668], [6.879, 4.85, 2.734], [6.489, 1.687, 11.064], [4.029, 6.359, 1.992], [6.813, 4.01, 8.448], [1.303, 3.006, 10.024], [7.663, 9.702, 8.137], [4.458, 9.796, 6.801], [0.977, 4.844, 7.771], [6.954, 4.309, 5.498], [1.584, 6.662, 3.339], [6.282, 1.438, 8.073], [0.2, 10.032, 2.553], [6.148, 9.487, 3.591], [2.842, 7.556, 7.324], [9.818, 6.012, 2.478], [5.261, 2.495, 6.033], [1.122, 0.64, 8.869], [0.174, 1.704, 2.465], [4.083, 4.293, 3.81], [2.474, 10.82, 3.086], [7.612, 7.363, 9.769], [9.283, 3.227, 4.131], [3.121, 8.298, 4.637], [7.152, 7.24, 1.638], [7.057, 4.834, 10.846], [2.22, 1.025, 0.334], [10.287, 9.094, 9.122], [0.433, 9.991, 0.002], [6.707, 1.996, 3.618], [3.925, 0.037, 8.888], [2.113, 3.855, 1.777], [10.146, 0.291, 7.523], [5.204, 6.838, 4.687], [8.312, 2.292, 6.648], [1.779, 10.015, 7.028], [7.874, 11.083, 1.889], [10.972, 9.124, 5.287], [4.159, 1.83, 2.39], [2.157, 5.721, 9.873], [6.845, 11.095, 5.9], [0.402, 0.48, 4.928], [2.871, 1.76, 7.117], [9.603, 8.168, 1.067], [10.237, 6.387, 9.838], [3.273, 8.967, 1.17], [0.397, 2.859, 6.176]], "Sn": [[8.29, 1.13, 0.399], [8.308, 5.429, 9.287], [0.255, 4.73, 9.772], [3.053, 7.254, 0.174], [2.777, 1.595, 9.519], [0.085, 2.419, 4.236], [0.903, 0.832, 6.869], [7.175, 0.007, 3.8], [3.417, 6.274, 3.933], [3.505, 3.464, 5.804], [1.581, 8.376, 5.899], [8.096, 0.522, 7.54], [1.927, 10.349, 1.264], [5.033, 8.943, 5.083], [3.288, 9.32, 8.429], [0.619, 5.477, 2.144], [10.958, 8.089, 10.664], [5.894, 3.26, 10.156], [6.961, 6.257, 5.6], [0.719, 2.435, 0.74], [10.523, 11.008, 9.59], [4.878, 0.625, 6.852], [2.853, 5.68, 8.013], [5.817, 5.826, 1.065]], "W": [[10.395, 10.217, 3.996], [0.205, 4.968, 5.999], [7.785, 3.351, 3.172], [8.714, 7.445, 2.494], [6.854, 8.159, 8.319]]}}, "structure_relaxed_by_dft": {"cubic_cell_side_angstrom": 10.977, "positions_angstrom": {"Ge": [[6.787, 2.958, 6.468], [3.458, 1.139, 3.579], [3.778, 3.856, 2.092]], "O": [[0.337, 4.28, 4.422], [4.395, 0.297, 4.832], [7.707, 6.886, 4.23], [5.32, 8.657, 9.046], [3.966, 3.37, 8.838], [8.486, 0.46, 9.283], [4.723, 5.267, 6.547], [2.627, 8.826, 10.194], [9.399, 0.486, 4.156], [4.48, 6.257, 9.939], [0.857, 6.692, 0.765], [9.286, 3.652, 9.533], [10.67, 4.107, 1.028], [4.693, 3.906, 0.531], [5.98, 7.921, 6.426], [8.899, 9.113, 3.47], [9.408, 4.762, 6.781], [7.377, 6.31, 7.333], [2.536, 2.321, 4.521], [10.207, 1.292, 0.035], [0.484, 6.406, 6.449], [7.954, 2.899, 1.42], [2.302, 4.665, 6.564], [6.338, 4.737, 2.486], [6.285, 1.574, 10.569], [3.876, 5.997, 1.549], [6.789, 3.826, 8.033], [1.534, 3.153, 10.302], [7.815, 9.39, 7.842], [4.506, 9.865, 6.831], [0.565, 4.009, 8.057], [6.866, 4.206, 5.084], [1.537, 6.537, 3.601], [6.299, 1.307, 7.594], [0.601, 9.442, 2.659], [5.988, 9.54, 3.229], [3.009, 7.419, 7.593], [9.59, 6.151, 2.621], [5.051, 2.628, 5.962], [0.909, 0.846, 8.809], [0.413, 1.518, 2.697], [3.904, 4.78, 3.669], [2.887, 10.748, 2.727], [7.576, 7.157, 9.564], [9.064, 3.537, 3.712], [3.032, 8.493, 4.782], [6.842, 7.118, 1.583], [6.907, 4.748, 10.365], [2.237, 0.928, 0.29], [10.212, 8.826, 8.993], [0.336, 9.74, 0.142], [6.736, 1.827, 3.636], [3.911, 0.298, 8.918], [2.017, 3.87, 1.91], [10.04, 10.929, 7.221], [5.122, 7.177, 4.178], [8.284, 2.105, 6.161], [1.767, 9.732, 7.234], [7.979, 0.011, 1.59], [10.891, 8.643, 5.261], [4.327, 2.221, 2.485], [1.924, 5.727, 9.555], [7.068, 10.499, 5.478], [0.82, 0.122, 4.86], [2.654, 1.697, 7.137], [9.133, 8.167, 1.065], [9.998, 6.176, 9.636], [3.04, 8.301, 1.617], [0.11, 2.48, 6.135]], "Sn": [[8.167, 1.304, 0.14], [8.278, 5.197, 8.792], [0.101, 4.536, 9.953], [2.788, 6.939, 0.004], [2.612, 1.774, 9.33], [10.532, 2.272, 4.261], [0.899, 0.67, 6.798], [7.462, 10.843, 3.486], [3.378, 7.11, 3.265], [3.579, 3.828, 5.365], [1.648, 8.006, 6.154], [8.064, 0.325, 7.124], [2.082, 10.013, 1.091], [5.153, 9.232, 4.999], [3.457, 9.292, 8.454], [0.499, 5.29, 2.496], [10.483, 7.862, 10.667], [5.758, 3.199, 9.734], [6.319, 6.121, 5.507], [0.766, 2.284, 0.969], [10.366, 10.74, 9.48], [4.49, 0.864, 6.847], [3.415, 5.45, 8.167], [5.746, 5.716, 0.665]], "W": [[10.623, 9.909, 4.031], [0.148, 4.6, 6.412], [7.402, 3.373, 3.043], [8.343, 7.444, 2.593], [6.776, 8.033, 8.202]]}}, "run_times": ["melt and quench on the learned potential PET-MAD-S 1.6 (with VASP's single points, to correct its pressure), 6 runs (97 to 101 atoms): 2,138 to 4,416 s each on 16 vCPUs (AMD EPYC, Intel Xeon).", "r²SCAN+rVV10 relaxation in VASP, 6 runs (97 to 101 atoms): 605 to 6,919 s each on 16 vCPUs (AMD EPYC, Intel Xeon).", "r²SCAN response to a field in VASP, 4 runs (98 to 101 atoms): 1,384 to 1,896 s each on 16 vCPUs (AMD EPYC, Intel Xeon).", "r²SCAN+rVV10 force constants in VASP, 4 runs (98 to 101 atoms): 841 to 1,257 s each on 16 vCPUs (AMD EPYC, Intel Xeon).", "r²SCAN+rVV10 elastic constants in VASP, 6 runs (97 to 101 atoms): 1,481 to 2,329 s each on 16 vCPUs (AMD EPYC, Intel Xeon).", "HSE06 levels in VASP, 4 runs (98 to 101 atoms): 239 to 278 s each on 16 vCPUs (Intel Xeon).", "r²SCAN optical spectrum in VASP, 4 runs (98 to 101 atoms): 1,352 to 1,566 s each on 16 vCPUs (AMD EPYC, Intel Xeon)."]}